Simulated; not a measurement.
{"formula": "FeTa2S6", "space_group": "Cm", "property": "lattice thermal conductivity", "of": {"temperature_K": 300}, "method": {"name": "the phonons' Boltzmann equation with three-phonon, four-phonon and isotope scattering, and wave-like tunnelling between branches, on forces from r²SCAN+rVV10", "program": "The DFT code, phono3py 4.13 and FourPhonon 1.3, with our own scripts for the force constants", "known_error": "In our test of r²SCAN+rVV10 near 300 K on 14 crystals of layers or chains, and none of molecules, it was typically a factor of 1.4 from the measured value, and mostly too high."}, "notes": ["The conductivity is a mean over directions, for the perfect lattice as it is at 0 K, whether or not that survives to this temperature.", "The force constants were fitted to the forces in 158 randomly displaced supercells, with Born charges found by perturbation theory with r²SCAN.", "Across weak bonds the value is the least sure: in three layered crystals, other random supercells moved it by 11 to 24%, and the ratio of the best direction to the worst by up to 37%.", "The strongest bonds set the cubic forces' share, which says little of a loosely held atom.", "The carriers' medians are weighted by the heat that each mode carries, and that of the free path needn't be the product of the other two. These medians follow whichever modes still carry the heat, so more scattering can raise them.", "The carriers' speed along a direction is only its part that way, and the figures that name no direction are of the mean.", "Branches are counted from the lowest at each wavevector.", "The phonons' mesh has 990 wavevectors, and a listed mode's share of the heat is that of all its equivalent wavevectors together. The modes nearest Γ also stand for the longer waves that the mesh misses, so their shares, and those of the lowest frequencies, depend on the mesh.", "The grains' walls are taken to scatter every phonon. The values by axis within one grain include tunnelling.", "The crystal is taken as perfectly ordered, and any mixing of its elements on one kind of site, as in a solid solution, would usually lower the conductivity, and greatly if their masses differ widely.", "An element's sites are numbered in the order in which the structure lists them.", "Wavevectors q are in the reciprocal axes of the conventional cell.", "The values leave out spin–orbit coupling.", "The remaining notes are on the crystal's structure and ground state.", "The gap in r²SCAN+rVV10 is typically 20 to 30% too narrow, by our tests."], "values": {"conductivity_W_per_m_K": 23, "conductivity_by_axis_W_per_m_K": {"a": 34, "b": 33, "c": 5.7}, "principal_conductivities_W_per_m_K": [3.1, 33, 34], "isotopically_pure_conductivity_W_per_m_K": 23, "conductivity_in_100_nm_grains_W_per_m_K": 8.6, "conductivity_by_axis_within_one_100_nm_grain_W_per_m_K": {"a": 13, "b": 12, "c": 2.0}, "frequency_below_which_heat_is_carried_in_100_nm_grains_cm-1": {"50%": 67, "90%": 138}, "percent_of_heat_by_the_lowest_three_branches_in_100_nm_grains": 76, "lattice_thermal_diffusivity_mm2_per_s": 12, "isochoric_heat_capacity_MJ_per_m3_K": 1.94, "heat_carriers": {"median_free_path_nm": 170, "median_speed_km_per_s": 2.9, "median_lifetime_ps": 47, "percent_of_heat_capacity_that_carries_half_the_heat": 1.4}, "heat_carriers_along_the_best_direction": {"median_speed_km_per_s": 2.7, "median_lifetime_ps": 45, "percent_of_heat_capacity_that_carries_half_the_heat": 0.81}, "heat_carriers_along_the_worst_direction": {"median_speed_km_per_s": 1.4, "median_lifetime_ps": 110, "percent_of_heat_capacity_that_carries_half_the_heat": 0.13}, "frequency_below_which_heat_is_carried_cm-1": {"50%": 50, "90%": 107}, "percent_of_heat_by_frequency_cm-1": {"0 to 40": 34, "40 to 60": 27, "60 to 80": 19, "80 to 100": 6, "100 to 120": 6, "120 to 140": 3, "over 140": 4}, "percent_of_heat_by_branch": {"1": 23, "2": 24, "3": 40, "4": 6, "5": 4, "6": 1, "7 to 27": 3}, "modes_that_carry_the_most_heat": [{"branch": 3, "at": "q = (0, 1/5, 1/9)", "equivalent_wavevectors": 4, "frequency_cm-1": 38, "speed_km_per_s": 5.1, "lifetime_ps": 140, "percent_of_heat": 3.0}, {"branch": 3, "at": "q = (0, 1/5, 0)", "equivalent_wavevectors": 2, "frequency_cm-1": 37, "speed_km_per_s": 5.3, "lifetime_ps": 180, "percent_of_heat": 2.7}, {"branch": 3, "at": "q = (1/11, 0, −1/9)", "equivalent_wavevectors": 2, "frequency_cm-1": 31, "speed_km_per_s": 5.3, "lifetime_ps": 190, "percent_of_heat": 2.2}, {"branch": 3, "at": "q = (1/11, 1/5, −1/9)", "equivalent_wavevectors": 4, "frequency_cm-1": 47, "speed_km_per_s": 5.2, "lifetime_ps": 99, "percent_of_heat": 2.0}, {"branch": 3, "at": "q = (1/11, 1/5, 0)", "equivalent_wavevectors": 4, "frequency_cm-1": 48, "speed_km_per_s": 5.2, "lifetime_ps": 94, "percent_of_heat": 2.0}, {"branch": 3, "at": "q = (1/11, 0, 0)", "equivalent_wavevectors": 2, "frequency_cm-1": 30, "speed_km_per_s": 5.4, "lifetime_ps": 140, "percent_of_heat": 1.6}, {"branch": 3, "at": "q = (1/11, 0, 1/9)", "equivalent_wavevectors": 2, "frequency_cm-1": 32, "speed_km_per_s": 4.9, "lifetime_ps": 190, "percent_of_heat": 1.5}, {"branch": 2, "at": "q = (0, 1/5, 0)", "equivalent_wavevectors": 2, "frequency_cm-1": 22, "speed_km_per_s": 3.1, "lifetime_ps": 250, "percent_of_heat": 1.3}], "heat_capacity_weighted_anharmonic_linewidth_percent_of_frequency": 0.53, "cubic_forces_at_classical_thermal_displacements_percent_of_harmonic": 14, "four_phonon_percent_of_heat_carrying_phonons_scattering": 2, "tunnelling_percent_of_conductivity": 0}, "structure": {"cell": {"a": 5.59, "b": 9.678, "c": 6.384, "beta": 106.78}, "sites": [["Fe", "2a", 0, 0, 0], ["Ta", "4b", -0.0003, 0.3333, 0.0004], ["S", "2a", 0.6031, 0, 0.7535], ["S", "2a", 0.7646, 0, 0.2456], ["S", "4b", 0.0765, 0.1582, 0.754], ["S", "4b", 0.2392, 0.1582, 0.2468]], "relaxed_in": "r²SCAN+rVV10", "starting_structure": "a calculated one, made by putting other elements into a structure from the Materials Project or the Crystallography Open Database and relaxing it with the learned potential PET-OMat"}, "ground_state": {"method": "r²SCAN+rVV10", "program": "dft", "energy_above_hull_meV_per_atom": 42, "magnetic_order": "none"}, "notes_on_the_results": {"notes": ["The direction of the lowest principal value lies along the normal to a and b.", "The conductivity would be 3% higher without four-phonon scattering, and 12% lower in the relaxation-time approximation.", "Our own correction for the longest sound waves, which phono3py's mesh samples poorly, gives 10% of the conductivity.", "By the fitted force constants, the lowest optical mode at Γ is 107 cm⁻¹, with 85% of its kinetic energy on Ta and 15% on S; and the lowest mode of the waves that double the cell, at q = (0, 0, 1/2), is 22 cm⁻¹, moving the atoms mostly along b, with 60% of its kinetic energy on Ta and 31% on S (10% on S4 and 10% on S3). Under 40 cm⁻¹ the fit can be off by tens of cm⁻¹, and can hide a weak instability. A mode can be low because its atoms are heavy, so these shares needn't show which atom is held most loosely.", "A separate calculation of its harmonic spectrum, by frozen waves, found no imaginary mode at its own wavevectors."]}, "run_times": {"this_property": ["Drawing of randomly displaced supercells: 2 s on 4 vCPUs (AMD EPYC).", "r²SCAN+rVV10 single point, 140 runs: from 6 s (27 atoms, 18 k-points) to 19 s (45 atoms, 18 k-points) on 16 vCPUs, summing to 23 min.", "r²SCAN+rVV10 single point, 22 runs (27 atoms): from 12 s to 18 s (both of those: 12 k-points) on 4 vCPUs (AMD EPYC), summing to 5.7 min.", "r²SCAN DFPT permittivity and Born charges with their ground state (9 atoms, 180 k-points, further k-points of its own for the field's response): 31 s on 16 vCPUs (AMD EPYC).", "phono3py and FourPhonon, phonon Boltzmann transport with three-phonon scattering and randomly sampled four-phonon processes, after a fit of force constants to given forces (9 atoms, 990 three-phonon q-points): 7.3 min on 16 vCPUs (Intel Xeon).", "Together these used 8.5 vCPU-hours."]}}